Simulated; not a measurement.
{"formula": "RuIrZnSn", "space_group": "F-43m", "property": "Mössbauer parameters", "of": {"nucleus": "193Ir"}, "method": {"name": "r²SCAN", "program": "dft", "known_error": "In our tests its isomer shifts missed 7 measured ones by 0.12 mm/s on average, of a range of 2.5, but none was in an alloy."}, "notes": ["The parameters are for atoms at rest. They are calculated with harder PAW data than usual. Velocities are for the γ ray of 73 keV.", "The isomer shift is against Ir metal, from the density at the nucleus by a straight line that is fitted to the measured shifts of 7 sites. So few sites make the known error itself unsure, and five of them are complex ions, which we calculated in salts of our own choice.", "The values leave out spin–orbit coupling."], "values": {"sites": {"Ir": {"isomer_shift_mm_per_s": -1.31, "quadrupole_splitting_mm_per_s": 0}}}, "structure": {"cell": {"a": 6.215}, "sites": [["Ru", "4a", 0, 0, 0], ["Ir", "4b", 0.5, 0.5, 0.5], ["Zn", "4c", 0.25, 0.25, 0.25], ["Sn", "4d", 0.75, 0.75, 0.75]], "relaxed_in": "r²SCAN", "starting_structure": "a calculated one from the Alexandria database"}, "ground_state": {"method": "r²SCAN", "program": "dft", "energy_above_hull_meV_per_atom": 38, "magnetic_order": "none"}, "notes_on_the_results": {"notes": ["By Löwdin's projections, Ir's d orbitals hold 8.36 electrons. These counts move charge from anions to cations, so they compare only between sites with like neighbours, and to about 0.03 electron."]}, "run_times": {"this_property": ["r²SCAN single point with electric field gradients, 2 runs (4 atoms, 800 eV cutoff): 27 s (19×19×19 k-mesh) and 61 s (26×26×26 k-mesh) on 4 vCPUs (AMD EPYC).", "r²SCAN single point (4 atoms, 15×15×15 k-mesh): 16 s on 4 vCPUs (AMD EPYC).", "Together these used 6.9 vCPU-minutes."]}}